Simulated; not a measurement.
{"formula": "Ta2Nb3Mo3", "space_group": "Immm", "property": "plasma frequency and Fermi velocity", "method": {"name": "r²SCAN", "program": "The DFT code and BoltzTraP2 26.3.1", "known_error": "In our tests on 28 metals, its plasma frequencies missed the measured ones by 13% in the median and were mostly too high, most of all in the magnets Fe and FeSn, at 1.7 and 2.6 times the measured."}, "notes": ["BoltzTraP2 interpolated the bands from 1728 irreducible k-points. The sums over the Fermi surface are at 300 K, without spin–orbit coupling. The plasma frequency is Drude's, unscreened. All electrons are taken to have one mean free path λ, which isn't calculated. Correlations that make electrons heavier are left out."], "values": {"plasma_frequency_eV": 6.57, "rms_fermi_velocity_1e5_m_per_s": 6.09, "resistivity_times_mean_free_path_1e-16_ohm_m2": 7.49, "lowest_plasma_frequency_eV": 5.51, "highest_plasma_frequency_eV": 7.49, "resistivity_times_mean_free_path_along_best_axis_1e-16_ohm_m2": 5.92, "resistivity_times_mean_free_path_along_worst_axis_1e-16_ohm_m2": 10.5}, "structure": {"cell": {"a": 3.234, "b": 4.651, "c": 18.101}, "sites": [["Ta", "4i", 0, 0, 0.2456], ["Nb", "2a", 0, 0, 0], ["Nb", "4j", 0.5, 0, 0.3781], ["Mo", "2c", 0.5, 0.5, 0], ["Mo", "4j", 0.5, 0, 0.1248]], "relaxed_in": "r²SCAN", "starting_structure": "a calculated one from the Alexandria database"}, "ground_state": {"method": "r²SCAN", "program": "dft", "energy_above_hull_meV_per_atom": 27, "magnetic_order": "none"}, "notes_on_the_results": {"notes": ["The plasma frequency is 7.49 eV along a, 6.55 along b and 5.51 along c, with a root mean square of 6.57. On their own k-mesh, these sums have 0.76 states per eV and atom at the Fermi level.", "The resistivity times λ is 5.92 × 10⁻¹⁶ Ω m² along a, 7.35 along b and 10.5 along c, with a harmonic mean of 7.49."]}, "run_times": {"this_property": ["r²SCAN single point with band energies (8 atoms, 400 k-points, bands at 103 k-points): 18 s on 4 vCPUs (AMD EPYC).", "r²SCAN single point with band energies, 7 runs (8 atoms, 400 k-points): from 11 s (bands at 268 k-points) to 16 s (bands at 864 k-points) on 16 vCPUs (AMD EPYC), summing to 97 s.", "BoltzTraP2, band interpolation and Boltzmann transport, 4 runs (8 atoms, 10 bands): from 9 s (103 irreducible k-points) to 34 s (1,728 irreducible k-points) on 4 vCPUs (AMD EPYC), summing to 70 s.", "Together these used 32 vCPU-minutes."]}}